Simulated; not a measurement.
{"formula": "Rb2Si2O5", "space_group": "C2/c", "property": "shifts of the vibrations at Γ with pressure", "method": {"name": "harmonic modes at Γ, from force constants by perturbation theory in r²SCAN, in cells with 2% less and more volume, with the shape and atoms relaxed", "program": "The DFT code, with our own scripts for the modes and their slopes", "known_error": "In our tests on 14 insulators without moments, half of 62 measured slopes, all under 10 cm⁻¹ per GPa, were met within 0.4, and nine in ten within 1.1."}, "notes": ["A Grüneisen parameter is −d ln ν/d ln V, and a slope is that times the frequency over the bulk modulus, both at zero pressure and 0 K.", "A line whose frequency is imaginary or zero is given no shift.", "Under 50 cm⁻¹ neither a Grüneisen parameter nor a slope counts as a value, since a small error in the forces can change them much.", "In our tests, two codes' Grüneisen parameters differed by up to 0.15 for lines above 170 cm⁻¹, and mostly by up to 0.4 for those from 90 to 150, and none under 90 was compared. For a line near 90 cm⁻¹ that pressure softens fast, they were −5.9 and −4.4.", "Polar modes are taken at their transverse frequencies.", "The cell's angles change too, so the axes' changes needn't add up to the volume's.", "A negative frequency is an imaginary one.", "The remaining notes are on the crystal's structure and ground state.", "The gap in r²SCAN is typically 20 to 30% too narrow, by our tests."], "caution": "Some of these results are doubtful; see the notes after them.", "structure": {"cell": {"a": 10.142, "b": 8.417, "c": 14.752, "beta": 89.79}, "sites": [["Rb", "8f", 0.0799, 0.1132, 0.1038], ["Rb", "8f", 0.1512, 0.4004, 0.5727], ["Si", "8f", 0.1142, 0.2056, 0.8191], ["Si", "8f", 0.1394, 0.4122, 0.2941], ["O", "4e", 0, 0.3482, 0.25], ["O", "4e", 0, 0.8632, 0.25], ["O", "8f", 0.0814, 0.1684, 0.9211], ["O", "8f", 0.1307, 0.3943, 0.7959], ["O", "8f", 0.1683, 0.3349, 0.3888], ["O", "8f", 0.2466, 0.3767, 0.2127]], "relaxed_in": "r²SCAN", "starting_structure": "a calculated one from the Materials Project"}, "values": {"highest_mode_slope_cm-1_per_GPa": null, "highest_mode_gruneisen_parameter": null, "least_gruneisen_parameter_of_modes_from_50_cm-1": null, "modes": [{"frequency_cm-1": -35, "symmetry": "Bg", "allowed_in": "Raman", "gruneisen_parameter": null, "slope_cm-1_per_GPa": null, "kinetic_energy_and_motion": "O 80%, Rb 16%"}, {"frequency_cm-1": -28, "symmetry": "Bu", "allowed_in": "infrared", "gruneisen_parameter": null, "slope_cm-1_per_GPa": null, "kinetic_energy_and_motion": "O 84%"}, {"frequency_cm-1": 27, "symmetry": "Ag", "allowed_in": "Raman", "gruneisen_parameter": null, "slope_cm-1_per_GPa": null, "kinetic_energy_and_motion": "Rb 54%, O 28%, Si 19%"}, {"frequency_cm-1": 39, "symmetry": "Bg", "allowed_in": "Raman", "gruneisen_parameter": null, "slope_cm-1_per_GPa": null, "kinetic_energy_and_motion": "Rb 54%, O 29%, Si 17%"}, {"frequency_cm-1": 43, "symmetry": "Bu", "allowed_in": "infrared", "gruneisen_parameter": null, "slope_cm-1_per_GPa": null, "kinetic_energy_and_motion": "Rb 71%, O 27%"}, {"frequency_cm-1": 49, "symmetry": "Au", "allowed_in": "infrared", "gruneisen_parameter": null, "slope_cm-1_per_GPa": null, "kinetic_energy_and_motion": "Rb 95%"}, {"frequency_cm-1": 50, "symmetry": "Bg", "allowed_in": "Raman", "gruneisen_parameter": null, "slope_cm-1_per_GPa": null, "kinetic_energy_and_motion": "Rb 71%, O 23%"}, {"frequency_cm-1": 54, "symmetry": "Bu", "allowed_in": "infrared", "gruneisen_parameter": null, "slope_cm-1_per_GPa": null, "kinetic_energy_and_motion": "Rb 62%, O 32%"}, {"frequency_cm-1": 54, "symmetry": "Ag", "allowed_in": "Raman", "gruneisen_parameter": null, "slope_cm-1_per_GPa": null, "kinetic_energy_and_motion": "Rb 77%, O 19%"}, {"frequency_cm-1": 57, "symmetry": "Ag", "allowed_in": "Raman", "gruneisen_parameter": null, "slope_cm-1_per_GPa": null, "kinetic_energy_and_motion": "Rb 75%, O 20%"}, {"frequency_cm-1": 60, "symmetry": "Bg", "allowed_in": "Raman", "gruneisen_parameter": null, "slope_cm-1_per_GPa": null, "kinetic_energy_and_motion": "Rb 90%"}, {"frequency_cm-1": 62, "symmetry": "Au", "allowed_in": "infrared", "gruneisen_parameter": null, "slope_cm-1_per_GPa": null, "kinetic_energy_and_motion": "Rb 69%, O 27%"}, {"frequency_cm-1": 66, "symmetry": "Ag", "allowed_in": "Raman", "gruneisen_parameter": null, "slope_cm-1_per_GPa": null, "kinetic_energy_and_motion": "Rb 81%"}, {"frequency_cm-1": 68, "symmetry": "Bu", "allowed_in": "infrared", "gruneisen_parameter": null, "slope_cm-1_per_GPa": null, "kinetic_energy_and_motion": "Rb 86%"}, {"frequency_cm-1": 71, "symmetry": "Au", "allowed_in": "infrared", "gruneisen_parameter": null, "slope_cm-1_per_GPa": null, "kinetic_energy_and_motion": "Rb 89%"}, {"frequency_cm-1": 81, "symmetry": "Bg", "allowed_in": "Raman", "gruneisen_parameter": null, "slope_cm-1_per_GPa": null, "kinetic_energy_and_motion": "Rb 54%, O 35%"}, {"frequency_cm-1": 82, "symmetry": "Bu", "allowed_in": "infrared", "gruneisen_parameter": null, "slope_cm-1_per_GPa": null, "kinetic_energy_and_motion": "Rb 83%"}, {"frequency_cm-1": 86, "symmetry": "Ag", "allowed_in": "Raman", "gruneisen_parameter": null, "slope_cm-1_per_GPa": null, "kinetic_energy_and_motion": "Rb 56%, O 38%"}, {"frequency_cm-1": 87, "symmetry": "Au", "allowed_in": "infrared", "gruneisen_parameter": null, "slope_cm-1_per_GPa": null, "kinetic_energy_and_motion": "Rb 93%"}, {"frequency_cm-1": 88, "symmetry": "Bu", "allowed_in": "infrared", "gruneisen_parameter": null, "slope_cm-1_per_GPa": null, "kinetic_energy_and_motion": "Rb 55%, O 30%, Si 16%"}, {"frequency_cm-1": 88, "symmetry": "Bg", "allowed_in": "Raman", "gruneisen_parameter": null, "slope_cm-1_per_GPa": null, "kinetic_energy_and_motion": "Rb 85%"}, {"frequency_cm-1": 92, "symmetry": "Ag", "allowed_in": "Raman", "gruneisen_parameter": null, "slope_cm-1_per_GPa": null, "kinetic_energy_and_motion": "Rb 97%"}, {"frequency_cm-1": 94, "symmetry": "Bg", "allowed_in": "Raman", "gruneisen_parameter": null, "slope_cm-1_per_GPa": null, "kinetic_energy_and_motion": "Rb 76%, O 17%"}, {"frequency_cm-1": 98, "symmetry": "Au", "allowed_in": "infrared", "gruneisen_parameter": null, "slope_cm-1_per_GPa": null, "kinetic_energy_and_motion": "Rb 60%, O 25%, Si 15%"}, {"frequency_cm-1": 100, "symmetry": "Bg", "allowed_in": "Raman", "gruneisen_parameter": null, "slope_cm-1_per_GPa": null, "kinetic_energy_and_motion": "Rb 67%, O 31%"}, {"frequency_cm-1": 104, "symmetry": "Au", "allowed_in": "infrared", "gruneisen_parameter": null, "slope_cm-1_per_GPa": null, "kinetic_energy_and_motion": "Rb 53%, O 37%"}, {"frequency_cm-1": 104, "symmetry": "Ag", "allowed_in": "Raman", "gruneisen_parameter": null, "slope_cm-1_per_GPa": null, "kinetic_energy_and_motion": "Rb 58%, O 28%"}, {"frequency_cm-1": 109, "symmetry": "Bg", "allowed_in": "Raman", "gruneisen_parameter": null, "slope_cm-1_per_GPa": null, "kinetic_energy_and_motion": "Rb 51%, O 39%"}, {"frequency_cm-1": 109, "symmetry": "Ag", "allowed_in": "Raman", "gruneisen_parameter": null, "slope_cm-1_per_GPa": null, "kinetic_energy_and_motion": "Rb 81%, O 17%"}, {"frequency_cm-1": 109, "symmetry": "Bu", "allowed_in": "infrared", "gruneisen_parameter": null, "slope_cm-1_per_GPa": null, "kinetic_energy_and_motion": "O 53%, Rb 37%"}, {"frequency_cm-1": 110, "symmetry": "Au", "allowed_in": "infrared", "gruneisen_parameter": null, "slope_cm-1_per_GPa": null, "kinetic_energy_and_motion": "Rb 75%, O 23%"}, {"frequency_cm-1": 115, "symmetry": "Bg", "allowed_in": "Raman", "gruneisen_parameter": null, "slope_cm-1_per_GPa": null, "kinetic_energy_and_motion": "O 60%, Si 25%"}, {"frequency_cm-1": 116, "symmetry": "Bu", "allowed_in": "infrared", "gruneisen_parameter": null, "slope_cm-1_per_GPa": null, "kinetic_energy_and_motion": "O 53%, Rb 39%"}, {"frequency_cm-1": 126, "symmetry": "Bg", "allowed_in": "Raman", "gruneisen_parameter": null, "slope_cm-1_per_GPa": null, "kinetic_energy_and_motion": "O 69%, Si 16%, Rb 15%"}, {"frequency_cm-1": 135, "symmetry": "Bu", "allowed_in": "infrared", "gruneisen_parameter": null, "slope_cm-1_per_GPa": null, "kinetic_energy_and_motion": "O 53%, Rb 34%"}, {"frequency_cm-1": 145, "symmetry": "Ag", "allowed_in": "Raman", "gruneisen_parameter": null, "slope_cm-1_per_GPa": null, "kinetic_energy_and_motion": "O 73%, Rb 17%"}, {"frequency_cm-1": 147, "symmetry": "Au", "allowed_in": "infrared", "gruneisen_parameter": null, "slope_cm-1_per_GPa": null, "kinetic_energy_and_motion": "O 80%"}, {"frequency_cm-1": 181, "symmetry": "Bg", "allowed_in": "Raman", "gruneisen_parameter": null, "slope_cm-1_per_GPa": null, "kinetic_energy_and_motion": "O 87%"}, {"frequency_cm-1": 188, "symmetry": "Bu", "allowed_in": "infrared", "gruneisen_parameter": null, "slope_cm-1_per_GPa": null, "kinetic_energy_and_motion": "O 86%"}, {"frequency_cm-1": 209, "symmetry": "Au", "allowed_in": "infrared", "gruneisen_parameter": null, "slope_cm-1_per_GPa": null, "kinetic_energy_and_motion": "O 93%"}, {"frequency_cm-1": 211, "symmetry": "Ag", "allowed_in": "Raman", "gruneisen_parameter": null, "slope_cm-1_per_GPa": null, "kinetic_energy_and_motion": "O 93%"}, {"frequency_cm-1": 212, "symmetry": "Bg", "allowed_in": "Raman", "gruneisen_parameter": null, "slope_cm-1_per_GPa": null, "kinetic_energy_and_motion": "O 86%"}, {"frequency_cm-1": 214, "symmetry": "Bu", "allowed_in": "infrared", "gruneisen_parameter": null, "slope_cm-1_per_GPa": null, "kinetic_energy_and_motion": "O 85%"}, {"frequency_cm-1": 236, "symmetry": "Au", "allowed_in": "infrared", "gruneisen_parameter": null, "slope_cm-1_per_GPa": null, "kinetic_energy_and_motion": "O 92%"}, {"frequency_cm-1": 241, "symmetry": "Ag", "allowed_in": "Raman", "gruneisen_parameter": null, "slope_cm-1_per_GPa": null, "kinetic_energy_and_motion": "O 92%"}, {"frequency_cm-1": 267, "symmetry": "Ag", "allowed_in": "Raman", "gruneisen_parameter": null, "slope_cm-1_per_GPa": null, "kinetic_energy_and_motion": "O 97%"}, {"frequency_cm-1": 268, "symmetry": "Au", "allowed_in": "infrared", "gruneisen_parameter": null, "slope_cm-1_per_GPa": null, "kinetic_energy_and_motion": "O 97%"}, {"frequency_cm-1": 293, "symmetry": "Ag", "allowed_in": "Raman", "gruneisen_parameter": null, "slope_cm-1_per_GPa": null, "kinetic_energy_and_motion": "O 87%"}, {"frequency_cm-1": 294, "symmetry": "Bg", "allowed_in": "Raman", "gruneisen_parameter": null, "slope_cm-1_per_GPa": null, "kinetic_energy_and_motion": "O 83%, Si 17%"}, {"frequency_cm-1": 294, "symmetry": "Bu", "allowed_in": "infrared", "gruneisen_parameter": null, "slope_cm-1_per_GPa": null, "kinetic_energy_and_motion": "O 83%, Si 17%"}, {"frequency_cm-1": 297, "symmetry": "Au", "allowed_in": "infrared", "gruneisen_parameter": null, "slope_cm-1_per_GPa": null, "kinetic_energy_and_motion": "O 87%"}, {"frequency_cm-1": 336, "symmetry": "Ag", "allowed_in": "Raman", "gruneisen_parameter": null, "slope_cm-1_per_GPa": null, "kinetic_energy_and_motion": "O 74%, Si 26%"}, {"frequency_cm-1": 339, "symmetry": "Au", "allowed_in": "infrared", "gruneisen_parameter": null, "slope_cm-1_per_GPa": null, "kinetic_energy_and_motion": "O 77%, Si 22%"}, {"frequency_cm-1": 349, "symmetry": "Ag", "allowed_in": "Raman", "gruneisen_parameter": null, "slope_cm-1_per_GPa": null, "kinetic_energy_and_motion": "O 88%"}, {"frequency_cm-1": 350, "symmetry": "Au", "allowed_in": "infrared", "gruneisen_parameter": null, "slope_cm-1_per_GPa": null, "kinetic_energy_and_motion": "O 86%"}, {"frequency_cm-1": 354, "symmetry": "Bg", "allowed_in": "Raman", "gruneisen_parameter": null, "slope_cm-1_per_GPa": null, "kinetic_energy_and_motion": "O 65%, Si 35%"}, {"frequency_cm-1": 355, "symmetry": "Bu", "allowed_in": "infrared", "gruneisen_parameter": null, "slope_cm-1_per_GPa": null, "kinetic_energy_and_motion": "O 62%, Si 38%"}, {"frequency_cm-1": 368, "symmetry": "Bu", "allowed_in": "infrared", "gruneisen_parameter": null, "slope_cm-1_per_GPa": null, "kinetic_energy_and_motion": "O 91%"}, {"frequency_cm-1": 369, "symmetry": "Bg", "allowed_in": "Raman", "gruneisen_parameter": null, "slope_cm-1_per_GPa": null, "kinetic_energy_and_motion": "O 88%"}, {"frequency_cm-1": 386, "symmetry": "Bg", "allowed_in": "Raman", "gruneisen_parameter": null, "slope_cm-1_per_GPa": null, "kinetic_energy_and_motion": "O 87%"}, {"frequency_cm-1": 386, "symmetry": "Ag", "allowed_in": "Raman", "gruneisen_parameter": null, "slope_cm-1_per_GPa": null, "kinetic_energy_and_motion": "O 65%, Si 35%"}, {"frequency_cm-1": 386, "symmetry": "Bu", "allowed_in": "infrared", "gruneisen_parameter": null, "slope_cm-1_per_GPa": null, "kinetic_energy_and_motion": "O 88%"}, {"frequency_cm-1": 387, "symmetry": "Au", "allowed_in": "infrared", "gruneisen_parameter": null, "slope_cm-1_per_GPa": null, "kinetic_energy_and_motion": "O 65%, Si 35%"}, {"frequency_cm-1": 402, "symmetry": "Bu", "allowed_in": "infrared", "gruneisen_parameter": null, "slope_cm-1_per_GPa": null, "kinetic_energy_and_motion": "O 53%, Si 47%"}, {"frequency_cm-1": 402, "symmetry": "Bg", "allowed_in": "Raman", "gruneisen_parameter": null, "slope_cm-1_per_GPa": null, "kinetic_energy_and_motion": "O 54%, Si 46%"}, {"frequency_cm-1": 436, "symmetry": "Bu", "allowed_in": "infrared", "gruneisen_parameter": null, "slope_cm-1_per_GPa": null, "kinetic_energy_and_motion": "O 62%, Si 38%"}, {"frequency_cm-1": 437, "symmetry": "Bg", "allowed_in": "Raman", "gruneisen_parameter": null, "slope_cm-1_per_GPa": null, "kinetic_energy_and_motion": "O 63%, Si 37%"}, {"frequency_cm-1": 444, "symmetry": "Ag", "allowed_in": "Raman", "gruneisen_parameter": null, "slope_cm-1_per_GPa": null, "kinetic_energy_and_motion": "O 81%, Si 19%"}, {"frequency_cm-1": 444, "symmetry": "Au", "allowed_in": "infrared", "gruneisen_parameter": null, "slope_cm-1_per_GPa": null, "kinetic_energy_and_motion": "O 81%, Si 18%"}, {"frequency_cm-1": 475, "symmetry": "Au", "allowed_in": "infrared", "gruneisen_parameter": null, "slope_cm-1_per_GPa": null, "kinetic_energy_and_motion": "O 66%, Si 34%"}, {"frequency_cm-1": 476, "symmetry": "Ag", "allowed_in": "Raman", "gruneisen_parameter": null, "slope_cm-1_per_GPa": null, "kinetic_energy_and_motion": "O 66%, Si 33%"}, {"frequency_cm-1": 501, "symmetry": "Bu", "allowed_in": "infrared", "gruneisen_parameter": null, "slope_cm-1_per_GPa": null, "kinetic_energy_and_motion": "O 74%, Si 26%"}, {"frequency_cm-1": 504, "symmetry": "Au", "allowed_in": "infrared", "gruneisen_parameter": null, "slope_cm-1_per_GPa": null, "kinetic_energy_and_motion": "O 68%, Si 32%"}, {"frequency_cm-1": 504, "symmetry": "Ag", "allowed_in": "Raman", "gruneisen_parameter": null, "slope_cm-1_per_GPa": null, "kinetic_energy_and_motion": "O 68%, Si 32%"}, {"frequency_cm-1": 514, "symmetry": "Bg", "allowed_in": "Raman", "gruneisen_parameter": null, "slope_cm-1_per_GPa": null, "kinetic_energy_and_motion": "O 76%, Si 24%"}, {"frequency_cm-1": 635, "symmetry": "Bu", "allowed_in": "infrared", "gruneisen_parameter": null, "slope_cm-1_per_GPa": null, "kinetic_energy_and_motion": "Si 74%, O 26%"}, {"frequency_cm-1": 639, "symmetry": "Bg", "allowed_in": "Raman", "gruneisen_parameter": null, "slope_cm-1_per_GPa": null, "kinetic_energy_and_motion": "Si 74%, O 26%"}, {"frequency_cm-1": 652, "symmetry": "Bu", "allowed_in": "infrared", "gruneisen_parameter": null, "slope_cm-1_per_GPa": null, "kinetic_energy_and_motion": "Si 61%, O 39%"}, {"frequency_cm-1": 653, "symmetry": "Bg", "allowed_in": "Raman", "gruneisen_parameter": null, "slope_cm-1_per_GPa": null, "kinetic_energy_and_motion": "Si 59%, O 41%"}, {"frequency_cm-1": 663, "symmetry": "Au", "allowed_in": "infrared", "gruneisen_parameter": null, "slope_cm-1_per_GPa": null, "kinetic_energy_and_motion": "Si 62%, O 37%"}, {"frequency_cm-1": 663, "symmetry": "Ag", "allowed_in": "Raman", "gruneisen_parameter": null, "slope_cm-1_per_GPa": null, "kinetic_energy_and_motion": "Si 62%, O 37%"}, {"frequency_cm-1": 724, "symmetry": "Au", "allowed_in": "infrared", "gruneisen_parameter": null, "slope_cm-1_per_GPa": null, "kinetic_energy_and_motion": "Si 88%; stretches Si–O"}, {"frequency_cm-1": 724, "symmetry": "Ag", "allowed_in": "Raman", "gruneisen_parameter": null, "slope_cm-1_per_GPa": null, "kinetic_energy_and_motion": "Si 88%; stretches Si–O"}, {"frequency_cm-1": 747, "symmetry": "Au", "allowed_in": "infrared", "gruneisen_parameter": null, "slope_cm-1_per_GPa": null, "kinetic_energy_and_motion": "Si 81%, O 19%; stretches Si–O"}, {"frequency_cm-1": 747, "symmetry": "Ag", "allowed_in": "Raman", "gruneisen_parameter": null, "slope_cm-1_per_GPa": null, "kinetic_energy_and_motion": "Si 81%, O 19%; stretches Si–O"}, {"frequency_cm-1": 964, "symmetry": "Bu", "allowed_in": "infrared", "gruneisen_parameter": null, "slope_cm-1_per_GPa": null, "kinetic_energy_and_motion": "O 78%, Si 22%; stretches Si–O"}, {"frequency_cm-1": 964, "symmetry": "Bg", "allowed_in": "Raman", "gruneisen_parameter": null, "slope_cm-1_per_GPa": null, "kinetic_energy_and_motion": "O 78%, Si 22%; stretches Si–O"}, {"frequency_cm-1": 987, "symmetry": "Bu", "allowed_in": "infrared", "gruneisen_parameter": null, "slope_cm-1_per_GPa": null, "kinetic_energy_and_motion": "O 80%, Si 20%; stretches Si–O"}, {"frequency_cm-1": 988, "symmetry": "Bg", "allowed_in": "Raman", "gruneisen_parameter": null, "slope_cm-1_per_GPa": null, "kinetic_energy_and_motion": "O 80%, Si 20%; stretches Si–O"}, {"frequency_cm-1": 1003, "symmetry": "Ag", "allowed_in": "Raman", "gruneisen_parameter": null, "slope_cm-1_per_GPa": null, "kinetic_energy_and_motion": "O 80%, Si 20%; stretches Si–O"}, {"frequency_cm-1": 1003, "symmetry": "Au", "allowed_in": "infrared", "gruneisen_parameter": null, "slope_cm-1_per_GPa": null, "kinetic_energy_and_motion": "O 80%, Si 20%; stretches Si–O"}, {"frequency_cm-1": 1041, "symmetry": "Bu", "allowed_in": "infrared", "gruneisen_parameter": null, "slope_cm-1_per_GPa": null, "kinetic_energy_and_motion": "O 71%, Si 29%; stretches Si–O"}, {"frequency_cm-1": 1046, "symmetry": "Bg", "allowed_in": "Raman", "gruneisen_parameter": null, "slope_cm-1_per_GPa": null, "kinetic_energy_and_motion": "O 72%, Si 28%; stretches Si–O"}, {"frequency_cm-1": 1048, "symmetry": "Ag", "allowed_in": "Raman", "gruneisen_parameter": null, "slope_cm-1_per_GPa": null, "kinetic_energy_and_motion": "O 65%, Si 35%; stretches Si–O"}, {"frequency_cm-1": 1048, "symmetry": "Au", "allowed_in": "infrared", "gruneisen_parameter": null, "slope_cm-1_per_GPa": null, "kinetic_energy_and_motion": "O 65%, Si 35%; stretches Si–O"}, {"frequency_cm-1": 1049, "symmetry": "Bu", "allowed_in": "infrared", "gruneisen_parameter": null, "slope_cm-1_per_GPa": null, "kinetic_energy_and_motion": "O 65%, Si 35%; stretches Si–O"}, {"frequency_cm-1": 1053, "symmetry": "Bg", "allowed_in": "Raman", "gruneisen_parameter": null, "slope_cm-1_per_GPa": null, "kinetic_energy_and_motion": "O 73%, Si 27%; stretches Si–O"}, {"frequency_cm-1": 1098, "symmetry": "Ag", "allowed_in": "Raman", "gruneisen_parameter": null, "slope_cm-1_per_GPa": null, "kinetic_energy_and_motion": "O 57%, Si 43%; stretches Si–O"}, {"frequency_cm-1": 1098, "symmetry": "Bu", "allowed_in": "infrared", "gruneisen_parameter": null, "slope_cm-1_per_GPa": null, "kinetic_energy_and_motion": "O 72%, Si 28%; stretches Si–O"}, {"frequency_cm-1": 1106, "symmetry": "Au", "allowed_in": "infrared", "gruneisen_parameter": null, "slope_cm-1_per_GPa": null, "kinetic_energy_and_motion": "O 58%, Si 42%; stretches Si–O"}, {"frequency_cm-1": 1121, "symmetry": "Bg", "allowed_in": "Raman", "gruneisen_parameter": null, "slope_cm-1_per_GPa": null, "kinetic_energy_and_motion": "O 79%, Si 21%; stretches Si–O"}, {"frequency_cm-1": 1123, "symmetry": "Bu", "allowed_in": "infrared", "gruneisen_parameter": null, "slope_cm-1_per_GPa": null, "kinetic_energy_and_motion": "O 78%, Si 22%; stretches Si–O"}, {"frequency_cm-1": 1139, "symmetry": "Ag", "allowed_in": "Raman", "gruneisen_parameter": null, "slope_cm-1_per_GPa": null, "kinetic_energy_and_motion": "O 79%, Si 21%; stretches Si–O"}, {"frequency_cm-1": 1139, "symmetry": "Au", "allowed_in": "infrared", "gruneisen_parameter": null, "slope_cm-1_per_GPa": null, "kinetic_energy_and_motion": "O 79%, Si 21%; stretches Si–O"}, {"frequency_cm-1": 1163, "symmetry": "Bg", "allowed_in": "Raman", "gruneisen_parameter": null, "slope_cm-1_per_GPa": null, "kinetic_energy_and_motion": "O 62%, Si 38%; stretches Si–O"}], "bulk_modulus_GPa": 34, "percent_change_of_axes_for_1_percent_of_volume": {"a": 0.21, "b": 0.44, "c": 0.35}}, "ground_state": {"method": "r²SCAN", "program": "dft", "energy_above_hull_meV_per_atom": 10, "magnetic_order": "none"}, "notes_on_the_results": {"notes": ["An imaginary frequency means that in r²SCAN the crystal would distort along that vibration. Moving the atoms along the vibration at 35i cm⁻¹ would lower the space group to P-1.", "No shift counts as a value, since the structure is unstable as calculated.", "Its harmonic spectrum, by frozen waves, has a mode of 36i cm⁻¹ at Γ, so the crystal may distort at 0 K, and all of this is for the undistorted structure.", "The remaining notes are on the crystal's structure and ground state.", "The crystal's relaxation moved far from the starting structure.", "The crystal lies 10 meV per atom above another structure of this formula, one built by analogy with a form of Cs₂Si₂O₅, in space group P2_1/c."]}, "run_times": {"this_property": ["r²SCAN relaxation in a fixed cell, 9 runs (36 atoms, 75 k-points): from 35 s (5 steps) to 55 s (7 steps) on 16 vCPUs (AMD EPYC), summing to 6.6 min.", "r²SCAN DFPT Γ-point phonons with their ground state, 3 runs (36 atoms, 16 k-points): 92 s to 2.9 min each on 16 vCPUs (Intel Xeon), summing to 6.0 min.", "Together these used 3.3 vCPU-hours."]}}